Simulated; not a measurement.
{"formula": "La4MgCo", "space_group": "F-43m", "property": "thermal expansion", "method": {"name": "harmonic phonons by finite displacements in r²SCAN", "program": "Our DFT code for the forces and phonopy 4.13 for the interpolation, with our own scripts for the force constants and sums", "known_error": "In our tests of r²SCAN, 11 of 136 crystals with a measured structure had an imaginary mode, and in 7 crystals whose lowest mode was at 20i to 73i cm⁻¹, VASP's lay within 9 cm⁻¹ of it."}, "notes": ["The electrons are smeared by 0.15 eV, which weakens any anomaly that comes from the Fermi surface.", "In a metal an imaginary mode can depend on the functional: in our test on a compound without moments, one of about 70i cm⁻¹ in r²SCAN was a real 75 in PBEsol.", "The k-points can move a metal's low modes far: in our tests a denser mesh raised one by half in one metal, and made a large imaginary one real in another.", "The remaining notes are on the crystal's structure and ground state.", "r²SCAN puts the magnetic metals Cr, Fe and Co too low in energy beside many of their compounds, so one that has been made can seem unstable, most of all where that element is among its competing phases."], "caution": "Some of these results are doubtful; see the notes after them.", "structure": {"cell": {"a": 14.185}, "sites": [["La", "16e", 0.0933, 0.0933, 0.0933], ["La", "24f", 0.3089, 0, 0], ["La", "24g", 0.5624, 0.25, 0.25], ["Mg", "16e", 0.3275, 0.3275, 0.3275], ["Co", "16e", 0.8898, 0.8898, 0.8898]], "relaxed_in": "r²SCAN", "starting_structure": "a calculated one from the Materials Project"}, "values": {"mean_linear_expansion_at_300_K_1e-6_per_K": null}, "ground_state": {"method": "r²SCAN", "program": "our DFT code", "energy_above_hull_meV_per_atom": 19, "magnetic_order": "none"}, "notes_on_the_results": {"notes": ["No expansion was calculated, since the quasi-harmonic approximation needs every phonon to be real.", "The imaginary modes weren't calculated again with more k-points, although too few can make one where the bands are steep.", "There are imaginary modes at 2 of the 2 wavevectors that were calculated. The lowest calculated mode is 34i cm⁻¹ at Γ. It has 62% of its kinetic energy on La and 38% on Co. Co moves furthest. So the crystal, as calculated, would distort at 0 K, unless zero-point motion prevents it. Heat can make such a structure stable, which harmonic phonons can't show."]}, "run_times": {"this_property": ["Our DFT code, r²SCAN single point (24 atoms, 4×4×4 k-mesh): 63 s on 4 vCPUs (Intel Xeon).", "Our DFT code, r²SCAN single point, 21 runs: from 91 s (24 atoms, 4×4×4 k-mesh) to 5.6 min (48 atoms, 32 k-points) on 16 vCPUs (Intel Xeon), summing to 72 min.", "phonopy, phonon spectrum and thermal properties from given force constants (24 atoms): 2 s on 4 vCPUs (AMD EPYC).", "phonopy, phonon density of states from given force constants (24 atoms): 2 s on 4 vCPUs (AMD EPYC).", "Together these used 19 vCPU-hours."]}}